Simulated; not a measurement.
{"formula": "POBr3", "space_group": "Pnma", "property": "relaxed structure and formation energy", "method": {"name": "r²SCAN+rVV10", "program": "dft", "known_error": "On crystals of molecules or chains in our tests, it missed measured formation enthalpies by 0.07 eV per atom and volumes by 3% on average. Its competing phases and elements may have used any of our builds. Put on one zero, their energies agreed within 0.13 meV per atom in nine of ten, but about one magnetic run in fifty ended in another state."}, "notes": ["The hull is built from a list of measured and predicted phases of these elements, in the same method. Most of those were relaxed by a learned potential and then loosely by DFT, which in a few left the potential's cell as it was.", "The cohesive energy is relative to free atoms, and not to free molecules.", "A label such as Br1 counts that element's sites, in the structure's order.", "In a crystal of molecules, the gap in r²SCAN+rVV10 was typically 35 to 45% narrower than by G₀W₀ in our tests."], "values": {"formation_energy_eV_per_atom": -0.852, "energy_above_hull_meV_per_atom": 3, "cohesive_energy_eV_per_atom": 3.02, "band_gap_eV": 3.51, "gap_is_direct": false, "least_direct_gap_eV": 3.56, "density_g_per_cm3": 3.49, "volume_Å3_per_atom": 27.25, "magnetic_order": "none", "dimensions_of_bonding": 0, "is_polar": false, "nearest_neighbours_Å": {"P–O": 1.47, "P–Br": 2.17}, "neighbours": {"P": "1 O at 1.47 Å and 3 Br (1 at 2.17 and 2 at 2.18 Å)", "O": "1 P at 1.47 Å", "Br1": "1 P at 2.17 Å", "Br2": "1 P at 2.18 Å"}, "lowest_mixture_of_other_formulas": [{"formula": "PBr5", "space_group": "Pbcm", "share_of_atoms": 0.72, "formation_energy_eV_per_atom": -0.347, "structure_is_from": "the Materials Project"}, {"formula": "P2O5", "space_group": "Pnma", "share_of_atoms": 0.28, "formation_energy_eV_per_atom": -2.163, "structure_is_from": "the Materials Project"}], "energy_above_that_mixture_meV_per_atom": 3}, "measured": ["Measured at an unlisted temperature: a = 9.467 Å, b = 9.938 Å and c = 6.192 Å (Templeton and Templeton, Acta Crystallographica B 27, 1678, 1971; COD 2106216). The relaxed volume is 6.5% smaller. In the measured cell, the relaxed fractional coordinates put every atom within 0.20 Å of its measured place.", "The measured melting point is 329 K (quoted by Wikipedia).", "Measured on POBr3 (phase not stated): density 3.342 g/cm³ (194 K).", "Measured on POBr3 (phase not stated): density 3.428 g/cm³ (90 K).", "Measured: formation enthalpy -109.6 kcal/mol (relative to white phosphorus).", "Measured: formation enthalpy -109.6 kcal/mol (298 K).", "Measured: formation enthalpy -458.6 kJ/mol (298.15 K).", "Measured: volume 29.13 Å³/atom (diffraction)."], "structure": {"cell": {"a": 9.136, "b": 9.71, "c": 6.142}, "sites": [["P", "4c", 0.1954, 0.25, 0.1317], ["O", "4c", 0.3406, 0.25, 0.0292], ["Br", "4c", 0.0185, 0.25, 0.8949], ["Br", "8d", 0.1573, 0.0716, 0.3389]], "relaxed_in": "r²SCAN+rVV10", "before_relaxation": {"source": "a calculated one from the Materials Project", "space_group": "Pna2_1", "cell": {"a": 10.252, "b": 6.564, "c": 10.6}, "sites": [["P", "4a", 0.1883, 0.1153, 0], ["O", "4a", 0.1831, 0.5143, 0.4984], ["Br", "4a", 0.0247, 0.8984, 0.0048], ["Br", "4a", 0.1513, 0.31, 0.8344], ["Br", "4a", 0.1591, 0.3182, 0.1634]]}}, "notes_on_the_results": {"notes": ["DFT reaches this structure both by itself and after a learned potential has taken the relaxation's first steps. No distortion of lower symmetry was looked for, except any that an order of spins or orbitals brings, so the crystal may be unstable against one.", "The crystal's relaxation began in space group Pna2_1 with 20 atoms in the primitive cell, and ended within 0.03 Å of the higher symmetry of space group Pnma.", "The strongest bonds, judged by their lengths, form separate POBr₃ groups, and the shortest contact between those is O–Br at 3.07 Å.", "The formation energy is relative to black P (measured enthalpies usually start from red P or else from white P, which lies higher), O₂ molecules and solid Br₂.", "No other structure of this formula was found to lie lower.", "No moments survive from a start with parallel spins.", "The band gap is indirect, from a point near k = (0, 0, 0.26) to Γ. At their nearest, the two edges' k-points lie 0.27 Å⁻¹ apart. The least direct gap lies at a point near k = (0, 0, 0.33). Here k is in the reciprocal axes of the conventional cell."]}, "run_times": {"relaxation_and_ground_state": ["The learned potential PET-MAD, first guess at the structure, which DFT may not use (20 atoms): 19 s on 4 vCPUs (AMD EPYC).", "r²SCAN+rVV10 single point, 2 runs (20 atoms, 16 k-points, spin-polarised): 34 to 38 s each on 4 vCPUs (Intel Xeon).", "r²SCAN+rVV10 relaxation, 4 runs (20 atoms): from 5 s (12 k-points, 3 steps) to 21 s (72 k-points, 2 steps) on 16 vCPUs (Intel Xeon), summing to 47 s.", "r²SCAN+rVV10 single point with band energies, 2 runs (20 atoms, 16 k-points): 6 s (bands at 19 k-points) and 14 s (bands at 58 k-points) on 16 vCPUs (Intel Xeon).", "Together these used 24 vCPU-minutes."]}}